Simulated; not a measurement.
{"formula": "MgMn6As4", "space_group": "P-6m2", "property": "a calculation that gave no result", "of": {"calculation": "magnetocrystalline anisotropy", "settings": {"functional": "r2SCAN", "self-consistent": false}}, "method": {"name": "magnetocrystalline anisotropy, for the crystal as relaxed in r²SCAN", "program": "dft"}, "notes": ["The remaining notes are on the crystal's structure and ground state.", "A non-collinear magnetic order, of which none was calculated, may be lower.", "r²SCAN can give a metal moments that are too large, or that the real one lacks, and can choose the wrong order.", "r²SCAN's large moments on Mn made several metals' volumes over 5% too large in our tests."], "caution": "The crystal's structure or ground state is in some doubt; see the notes after the results.", "structure": {"cell": {"a": 7.503, "c": 3.709}, "sites": [["Mg", "1a", 0, 0, 0], ["Mn", "3j", 0.5389, 0.4611, 0], ["Mn", "3k", 0.2007, 0.7993, 0.5], ["As", "1c", "1/3", "2/3", 0], ["As", "3k", 0.8258, 0.1742, 0.5]], "relaxed_in": "r²SCAN", "starting_structure": "a calculated one from the Alexandria database"}, "ground_state": {"method": "r²SCAN", "program": "dft", "energy_above_hull_meV_per_atom": 61, "magnetic_order": "ferrimagnetic", "kind_of_order_is_decided_in_this_method": false}, "notes_on_the_results": {"notes": ["The anisotropy is not settled, since the spins' response to spin–orbit coupling comes out unstable. An unstable response may be the method's fault, or the calculated collinear order may be no minimum.", "The remaining notes are on the crystal's structure and ground state.", "The magnetic order is undecided, since the lowest states are too close to rank with confidence.", "In its magnetic order, a distortion strains the crystal by up to 0.3% and shifts atoms by up to 0.10 Å, which is averaged out in the structure that is given."]}, "run_times": {"this_calculation": ["r²SCAN single point with force-theorem magnetic anisotropy, stopped by an error, 3 runs (11 atoms, 250 k-points, spin-polarised): 79 s to 2.5 min each on 16 vCPUs (AMD EPYC), summing to 5.4 min."]}}